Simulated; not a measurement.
{"series": "About 7.5 foreign atoms per nm² between two crystals of Mo(110)", "what_changes": "their element", "about": "These values are gathered from the members' own records, and the series may have further members that aren't given here. A pair of members is compared in the methods that have both. The methods disagree on it if two put it in opposite orders, each by more than any stated margin, and it's otherwise too close to tell if one is within that margin. Signs are counted likewise. A percentage is null where the mean size is within the margin. Agreement between methods doesn't show that they're right.", "quantities": [{"quantity": "the specific resistance at 300 K, in fΩ m²", "methods_and_checks": ["Landauer transmission at zero bias between perfect leads, by plane-wave DFT, with every method on one structure. The value is 1/G − (1/G₁ + 1/G₂)/2, where G₁ and G₂ are the ballistic conductances of the two leads alone. A join with foreign atoms is in the lowest form that was found with the conductors' faces free to rearrange, and not as a process would leave it. Leads of one conductor are aligned or twinned, so their clean join has no ordinary grain boundary and little or no resistance, whereas two conductors' has its own. Its values can differ twofold between nearly tied forms, or between repeats. This method missed its lab check. On sharp joins of 27 pairs of elemental metals, the main method differed from the resistances measured in cold, mostly sputtered multilayers by a factor of 1.8 on average, with 16 too high, and several off by over threefold. A magnet counted by a quarter of the sum of its two spins' resistances. Without the 4 pairs that mix most in those samples the mean factor was 1.6. Where two pairs' measurements differ by over 75%, it ordered them rightly 83% of the time. Through a layer of h-BN it was many orders of magnitude under the one measurement, whose transferred sheet may not have been in clean contact. We found no usable measurement for a conducting liner, a residue or a compound's join."], "members": [{"member": "B", "note": "It has 7.1 per nm². From the bottom up, the repeat's layers of atoms around the B are 8 Mo / 8 Mo / 1 B / 7 Mo + 2 B / 1 B / 8 Mo / 8 Mo, with 2.2, 1.4, 0.9, 0.9, 1.4 and 2.2 Å between their mean heights. Those foreign atoms have 4 bonds to each other. The plane there that the fewest bonds between the leads' atoms cross has 85% as many as in the lower crystal, counting a bond as fading from 2.81 to 3.14 Å. Other forms, in r²SCAN: 0.402 (0.01 J/m² higher) and 0.415 (0.06 J/m² higher).", "r²SCAN": 0.357, "PBEsol": 0.335, "LAK": 0.38}, {"member": "C", "note": "It has 7.1 per nm². From the bottom up, the repeat's layers of atoms around the C are 8 Mo / 8 Mo / 4 C / 8 Mo / 8 Mo, with 2.3, 1.3, 1.3 and 2.3 Å between their mean heights. The plane there that the fewest bonds between the leads' atoms cross has 41% as many as in the lower crystal, counting a bond as fading from 2.81 to 3.14 Å."}, {"member": "Cl", "note": "It has 7.1 per nm². From the bottom up, the repeat's layers of atoms around the Cl are 8 Mo / 8 Mo / 4 Cl + 4 Mo (over 0.9 Å) / 8 Mo / 8 Mo, with 2.2, 2.4, 2.4 and 2.2 Å between their mean heights. The plane there that the fewest bonds between the leads' atoms cross has 41% as many as in the lower crystal, counting a bond as fading from 2.81 to 3.14 Å. Other forms, in r²SCAN: 1.2 (0.01 J/m² higher) and 1.25 (0.09 J/m² higher).", "r²SCAN": 1.2, "PBEsol": 1.11, "LAK": 1.31}, {"member": "F", "note": "It has 7.1 per nm². From the bottom up, the repeat's layers of atoms around the F are 8 Mo / 6 Mo + 4 F / 8 Mo, with 2.3 and 2.3 Å between their mean heights. The plane there that the fewest bonds between the leads' atoms cross has 69% as many as in the lower crystal, counting a bond as fading from 2.81 to 3.14 Å. Other forms, in r²SCAN: 0.729 (0.10 J/m² higher) and 0.788 (0.10 J/m² higher).", "r²SCAN": 0.757, "PBEsol": 0.71, "LAK": 0.813}, {"member": "H", "note": "It has 7.1 per nm². The given form has 1 fewer of the conductor's atoms than two perfect faces. That takes diffusion, so a real interface needn't reach it. From the bottom up, the repeat's layers of atoms around the H are 8 Mo / 8 Mo / 7 Mo + 2 H / 2 H / 8 Mo / 8 Mo, with 2.2, 2.2, 0.7, 1.6 and 2.2 Å between their mean heights. The plane there that the fewest bonds between the leads' atoms cross has 88% as many as in the lower crystal, counting a bond as fading from 2.81 to 3.14 Å. Other forms, in r²SCAN: 0.225 (0.14 J/m² higher) and 0.236 (0.14 J/m² higher).", "r²SCAN": 0.305, "PBEsol": 0.279, "LAK": 0.335}, {"member": "N", "note": "It has 7.1 per nm². From the bottom up, the repeat's layers of atoms around the N are 8 Mo / 8 Mo / 4 N / 8 Mo / 8 Mo, with 2.2, 1.3, 1.3 and 2.2 Å between their mean heights. The plane there that the fewest bonds between the leads' atoms cross has 44% as many as in the lower crystal, counting a bond as fading from 2.81 to 3.14 Å. Other forms, in r²SCAN: 0.877 (0.03 J/m² higher) and 0.996 (0.04 J/m² higher)."}, {"member": "O", "note": "It has 7.1 per nm². The given form has 2 fewer of the conductor's atoms than two perfect faces. That takes diffusion, so a real interface needn't reach it. From the bottom up, the repeat's layers of atoms around the O are 8 Mo / 8 Mo / 2 O / 6 Mo / 2 O / 8 Mo / 8 Mo, with 2.2, 1.3, 1.0, 1.0, 1.3 and 2.2 Å between their mean heights. The plane there that the fewest bonds between the leads' atoms cross has 84% as many as in the lower crystal, counting a bond as fading from 2.81 to 3.14 Å. Other forms, in r²SCAN: 0.955 (0.10 J/m² higher) and 0.858 (0.11 J/m² higher).", "r²SCAN": 0.583, "PBEsol": 0.555, "LAK": 0.62}, {"member": "S", "note": "It has 7.1 per nm². From the bottom up, the repeat's layers of atoms around the S are 8 Mo / 8 Mo / 4 Mo + 4 S (over 0.6 Å) / 8 Mo / 8 Mo, with 2.2, 2.2, 2.2 and 2.2 Å between their mean heights. The plane there that the fewest bonds between the leads' atoms cross has 49% as many as in the lower crystal, counting a bond as fading from 2.81 to 3.14 Å. Other forms, in r²SCAN: 0.927 (0.01 J/m² higher) and 0.979 (0.07 J/m² higher).", "r²SCAN": 0.923, "PBEsol": 0.874, "LAK": 0.988}, {"member": "Si", "note": "It has 7.1 per nm². From the bottom up, the repeat's layers of atoms around the Si are 8 Mo / 7 Mo + 1 Si / 6 Mo + 2 Si / 7 Mo + 1 Si / 8 Mo, with 2.2, 2.2, 2.2 and 2.2 Å between their mean heights. The plane there that the fewest bonds between the leads' atoms cross has 65% as many as in the lower crystal, counting a bond as fading from 2.81 to 3.14 Å.", "r²SCAN": 1.2, "PBEsol": 1.12, "LAK": 1.3}]}, {"quantity": "the least work of separation that was found, with the foreign atoms free to take either face, in J/m²", "methods_and_checks": ["Plane-wave DFT, at 0 K, with the other methods as single points. A join with foreign atoms is in the lowest form that was found with the conductors' faces free to rearrange, and not as a process would leave it. Leads of one conductor are aligned or twinned, so their clean join has no ordinary grain boundary and little or no resistance, whereas two conductors' has its own. Its values can differ twofold between nearly tied forms, or between repeats. The work of separation is the least that was found for a cut at the join, with the foreign atoms free to take any place on either face, so a fast crack may need more. The leads' atoms only relax after each such move, though that can rebuild a face. None comes from or goes to the bulk on parting, so the faces keep any vacancies of the join. Works of adhesion missed our lab check, on 12 similar pairs, nearly all with Cu. Clean cells at 0 K differed from the measurements, most of which were made hot, by 99% of their size on average (10 too high)."], "members": [{"member": "B", "note": "It has 7.1 per nm². From the bottom up, the repeat's layers of atoms around the B are 8 Mo / 8 Mo / 1 B / 7 Mo + 2 B / 1 B / 8 Mo / 8 Mo, with 2.2, 1.4, 0.9, 0.9, 1.4 and 2.2 Å between their mean heights. Those foreign atoms have 4 bonds to each other. The plane there that the fewest bonds between the leads' atoms cross has 85% as many as in the lower crystal, counting a bond as fading from 2.81 to 3.14 Å.", "r²SCAN": 5.52, "PBEsol": 5.78, "RPBE": 4.82}, {"member": "C", "note": "It has 7.1 per nm². From the bottom up, the repeat's layers of atoms around the C are 8 Mo / 8 Mo / 4 C / 8 Mo / 8 Mo, with 2.3, 1.3, 1.3 and 2.3 Å between their mean heights. The plane there that the fewest bonds between the leads' atoms cross has 41% as many as in the lower crystal, counting a bond as fading from 2.81 to 3.14 Å.", "r²SCAN": 5.27, "PBEsol": 5.66, "RPBE": 4.55}, {"member": "Cl", "note": "It has 7.1 per nm². From the bottom up, the repeat's layers of atoms around the Cl are 8 Mo / 8 Mo / 4 Cl + 4 Mo (over 0.9 Å) / 8 Mo / 8 Mo, with 2.2, 2.4, 2.4 and 2.2 Å between their mean heights. The plane there that the fewest bonds between the leads' atoms cross has 41% as many as in the lower crystal, counting a bond as fading from 2.81 to 3.14 Å.", "r²SCAN": 1.37, "PBEsol": 1.81, "RPBE": 0.74}, {"member": "F", "note": "It has 7.1 per nm². From the bottom up, the repeat's layers of atoms around the F are 8 Mo / 6 Mo + 4 F / 8 Mo, with 2.3 and 2.3 Å between their mean heights. The plane there that the fewest bonds between the leads' atoms cross has 69% as many as in the lower crystal, counting a bond as fading from 2.81 to 3.14 Å.", "r²SCAN": 2.44, "PBEsol": 2.57, "RPBE": 1.62}, {"member": "H", "note": "It has 7.1 per nm². The given form has 1 fewer of the conductor's atoms than two perfect faces. That takes diffusion, so a real interface needn't reach it. From the bottom up, the repeat's layers of atoms around the H are 8 Mo / 8 Mo / 7 Mo + 2 H / 2 H / 8 Mo / 8 Mo, with 2.2, 2.2, 0.7, 1.6 and 2.2 Å between their mean heights. The plane there that the fewest bonds between the leads' atoms cross has 88% as many as in the lower crystal, counting a bond as fading from 2.81 to 3.14 Å.", "r²SCAN": 5.04, "PBEsol": 5.33, "RPBE": 4.33}, {"member": "N", "note": "It has 7.1 per nm². From the bottom up, the repeat's layers of atoms around the N are 8 Mo / 8 Mo / 4 N / 8 Mo / 8 Mo, with 2.2, 1.3, 1.3 and 2.2 Å between their mean heights. The plane there that the fewest bonds between the leads' atoms cross has 44% as many as in the lower crystal, counting a bond as fading from 2.81 to 3.14 Å.", "r²SCAN": 4.11, "PBEsol": 4.41, "RPBE": 3.3}, {"member": "O", "note": "It has 7.1 per nm². The given form has 2 fewer of the conductor's atoms than two perfect faces. That takes diffusion, so a real interface needn't reach it. From the bottom up, the repeat's layers of atoms around the O are 8 Mo / 8 Mo / 2 O / 6 Mo / 2 O / 8 Mo / 8 Mo, with 2.2, 1.3, 1.0, 1.0, 1.3 and 2.2 Å between their mean heights. The plane there that the fewest bonds between the leads' atoms cross has 84% as many as in the lower crystal, counting a bond as fading from 2.81 to 3.14 Å.", "r²SCAN": 3.67, "PBEsol": 3.94, "RPBE": 2.79}, {"member": "S", "note": "It has 7.1 per nm². From the bottom up, the repeat's layers of atoms around the S are 8 Mo / 8 Mo / 4 Mo + 4 S (over 0.6 Å) / 8 Mo / 8 Mo, with 2.2, 2.2, 2.2 and 2.2 Å between their mean heights. The plane there that the fewest bonds between the leads' atoms cross has 49% as many as in the lower crystal, counting a bond as fading from 2.81 to 3.14 Å. On parting, 2 Mo of the leads moved by over 1 Å (up to 2.0), and the work includes whatever that rebuilding gains.", "r²SCAN": 2.84, "PBEsol": 3.36, "RPBE": 2.23}, {"member": "Si", "note": "It has 7.1 per nm². From the bottom up, the repeat's layers of atoms around the Si are 8 Mo / 7 Mo + 1 Si / 6 Mo + 2 Si / 7 Mo + 1 Si / 8 Mo, with 2.2, 2.2, 2.2 and 2.2 Å between their mean heights. The plane there that the fewest bonds between the leads' atoms cross has 65% as many as in the lower crystal, counting a bond as fading from 2.81 to 3.14 Å. On parting, 3 Mo of the leads moved by over 1 Å (up to 2.7), and the work includes whatever that rebuilding gains.", "r²SCAN": 4.74, "PBEsol": 5.05, "RPBE": 4.09}], "agreement": {"margin": 0.05, "all methods": {"on_each_member's_sign": {"agree": 9, "disagree": 0}, "on_each_pair's_order": {"agree": 36, "disagree": 0}}, "PBEsol against r²SCAN": {"on_each_member's_sign": {"agree": 9, "disagree": 0}, "on_each_pair's_order": {"agree": 36, "disagree": 0}, "mean_difference": 0.323, "mean_absolute_difference_as_percent_of_the_mean_size": 8.3, "mean_absolute_difference_in_changes_between_members_as_percent_of_their_mean_size": 7.7}, "RPBE against r²SCAN": {"on_each_member's_sign": {"agree": 9, "disagree": 0}, "on_each_pair's_order": {"agree": 36, "disagree": 0}, "mean_difference": -0.726, "mean_absolute_difference_as_percent_of_the_mean_size": 18.7, "mean_absolute_difference_in_changes_between_members_as_percent_of_their_mean_size": 6.5}}}]}